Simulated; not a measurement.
{"formula": "La4Ti3O12", "space_group": "R-3", "property": "large polarons", "method": {"name": "r²SCAN, by Fröhlich's model and Feynman's solution of it, from the band masses, the Born charges and the vibrations at Γ", "program": "dft", "known_error": "In our tests on six simple semiconductors and halides, the electrons' coupling lay within 20% of the value that follows from measurements in five (listed by Devreese, arXiv:cond-mat/0004497) and was half of it in CuCl (whose measured phonon we took from memory), and holes, edges of d or f bands and compounds of Pb, Bi or Po weren't tested."}, "notes": ["Masses are in electron masses, at the polar phonons' energy from each band edge, and α is the Fröhlich coupling. The model leaves out short-range forces, which can trap a carrier whatever its α.", "Here k is in the reciprocal vectors of the cell that is given.", "The remaining notes are on the crystal's structure and ground state.", "In a wide-gap oxide of Ti, V, Nb, Ta, Mo or W, the gap in r²SCAN is typically 0 to 15% below the measured edge of absorption, by our tests."], "structure": {"cell": {"a": 5.562, "c": 26.213}, "sites": [["La", "6c", 0, 0, 0.134], ["La", "6c", 0, 0, 0.2877], ["Ti", "3a", 0, 0, 0], ["Ti", "6c", 0, 0, 0.4245], ["O", "18f", -0.0011, 0.4408, 0.2921], ["O", "18f", 0.0056, 0.5697, 0.8778]], "relaxed_in": "r²SCAN", "starting_structure": "a measured one from the Crystallography Open Database"}, "values": {"electron_frohlich_coupling": 4.57, "electron_polaron_binding_meV": 343, "electron_polaron_mass_m_e": null, "hole_frohlich_coupling": null, "hole_polaron_binding_meV": null, "hole_polaron_mass_m_e": null, "mean_longitudinal_polar_phonon_meV": 71}, "ground_state": {"method": "r²SCAN", "program": "dft", "energy_above_hull_meV_per_atom": 9, "magnetic_order": "none"}, "notes_on_the_results": {"notes": ["ε∞ is 5.50 and ε₀ is 58.6, and 1/ε∞ − 1/ε₀, as a mean over directions, is 0.165. The longitudinal polar modes that screen most lie between 46 and 90 meV.", "Electrons, at Γ: the conductivity mass is 4.1, and α uses ⟨√m⟩² = 3.7, over 2 bands. Summed over the polar modes, α is 4.57, and with a mean phonon of 70 meV the length √(ħ/2mω) is 3.8 Å. The polaron is bound by 343 meV, and its mass is 14. The bands' mixing, which is left out, would make the polaron heavier. By direction and band, the masses run from about 1.1 to 12 or more, so one mass stands for them only roughly. So heavy a carrier, with so short a length, may really be a small polaron, which this model doesn't describe. The conductivity mass and the polaron's mass are unsure, since they depend on how the band is interpolated and averaged between the calculated directions. The band is no ellipsoid, and by a rough estimate its warping could change the polaron's mass by over a fifth. So the polaron's mass counts as no value. Another valley at the zone-boundary point k = (0.5, 0, 0.5), 0.05 eV further from the gap, is left out. By another interpolation of the bands, summed over the whole zone with any other valleys, the conductivity mass is about 3.5 instead.", "Holes, at Γ: the conductivity mass is 2.5, and α uses ⟨√m⟩² = 2.8. Summed over the polar modes, α is 3.80, and with a mean phonon of 72 meV the length √(ħ/2mω) is 4.4 Å. The polaron is bound by 288 meV, and its mass is 7.8. With the band's anisotropy, the coupling adds to the polaron's mass, to first order, as α = 5.13 would in a round band. By direction and band, the masses run from about 0.53 to 7.2 or more, so one mass stands for them only roughly. So heavy a carrier, with so short a length, may really be a small polaron, which this model doesn't describe. None of these numbers for the holes counts as a value, since in r²SCAN another valley at the zone-boundary point k = (0.5, 0, 0.5), or a flat stretch of the band, lies within 0.05 eV of their edge, and the model leaves that out.", "Each band within 0.12 eV of an edge is calculated out to 0.4 Å⁻¹ from it, and interpolated smoothly between the calculated directions. The conductivity mass is from the carriers' mean squared speed in those bands, by Boltzmann's weights. Their kT is set to two fifths of the phonons' energy, so that a parabolic band's current would be carried at that energy.", "For the coupling and the range of masses, a band is taken as a parabola in each direction, which understates α and the polaron's mass where it flattens further out. Where it doesn't reach the phonons' energy, the parabola is fitted where it comes nearest to that, and is rough. In the coupling, a split-off band counts by its Boltzmann factor at 300 K, or is left out if it's over 0.04 eV away and flat in some direction. A polaron's mass is the conductivity mass times the factor that Feynman's whole solution gives for the ellipsoid that best fits its band."]}, "run_times": {"this_property": ["r²SCAN DFPT Γ-point phonons, permittivity and Born charges with their ground state (19 atoms, 49 k-points, 64-point k-mesh for the field's response in a reduced basis): 6.3 min on 16 vCPUs (AMD EPYC).", "r²SCAN single point with band energies (19 atoms, 49 k-points, bands at 77 k-points): 18 s on 16 vCPUs (Intel Xeon).", "r²SCAN single point with band energies, 3 runs (19 atoms, 49 k-points, bands at 7 k-points): 10 to 16 s each on 4 vCPUs, summing to 36 s.", "Together these used 1.8 vCPU-hours."]}}